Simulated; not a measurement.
{"formula": "NiRh4CuIn2", "space_group": "P4/mmm", "property": "orbital make-up of the electronic states", "method": {"name": "r²SCAN, with Löwdin's projections of the states", "program": "our DFT code", "known_error": "In our tests on 61 crystals, our DFT code and VASP agreed within 0.05 eV on a centre and 1 point on a share nine times in ten, but another choice of orbitals often changes a share by 10 to 60% of itself, and typically moves a centre by 0.1 eV, or by 0.3 for an early metal's d and 0.7 for a metal's p."}, "notes": ["Our DFT code projects the states on free atoms' orbitals, made orthogonal by Löwdin's method, and our own script averages over energy, so counts and shares are approximate.", "A shell's centre is the mean energy of the middle 80% of its filled states, over all its element's atoms, and its marks are the means around their 10% and 90% points. Its count includes its share of the bonds, so a formally empty shell has one too.", "Energies are from the Fermi level, and states are counted down to −12 eV, or −17 for In 5s and In 5p. A shell may have gaps between its marks, so its centre is a mean and needn't be a level. Weight in a distant band can pull a mark far out, and the centre too.", "Densities of states are of both spins, and are converged to about 5%, except beside narrow peaks and in dips. Those at the Fermi level are averaged over about 0.1 eV, so beside a steep edge they take in its tail.", "The rest of the states lies in shells that aren't named, such as most elements' outer s, or in no orbital, as between the atoms. Most metals' empty p shells aren't projected on, so their neighbours' counts and shares take in part of that weight.", "These states are calculated without spin–orbit coupling, which would split In 5p.", "The remaining notes are on the crystal's structure and ground state.", "r²SCAN can give a metal moments that are too large, or that the real one lacks, and can choose the wrong order."], "structure": {"cell": {"a": 4.346, "c": 6.181}, "sites": [["Ni", "1a", 0, 0, 0], ["Rh", "4i", 0, 0.5, 0.247], ["Cu", "1d", 0.5, 0.5, 0.5], ["In", "1b", 0, 0, 0.5], ["In", "1c", 0.5, 0.5, 0]], "relaxed_in": "r²SCAN", "starting_structure": "a calculated one from the Open Quantum Materials Database"}, "values": {"filled_shells": {"Ni 3d": {"electrons_per_atom": 8.6, "centre_eV": -2.27, "lower_mark_eV": -3.9, "upper_mark_eV": -0.8}, "Rh 4d": {"electrons_per_atom": 8.4, "centre_eV": -2.15, "lower_mark_eV": -4.2, "upper_mark_eV": -0.6}, "Cu 3d": {"electrons_per_atom": 9.7, "centre_eV": -2.17, "lower_mark_eV": -3.5, "upper_mark_eV": -0.8}, "In 5s": {"electrons_per_atom": 1.1, "centre_eV": -6.32, "lower_mark_eV": -8.0, "upper_mark_eV": -1.9}, "In 5p": {"electrons_per_atom": 2.1, "centre_eV": -3.53, "lower_mark_eV": -5.7, "upper_mark_eV": -1.0}}, "states_at_the_fermi_level_per_eV_per_atom": 0.47, "mean_states_per_eV_per_atom_in_ranges_from_the_fermi_level": {"−1.5 to 0 eV": 1.61, "−0.3 to 0 eV": 0.84, "0 to 0.3 eV": 0.47, "0 to 1.5 eV": 0.43}, "shares_at_the_fermi_level_percent": {"Rh 4d": 65, "Ni 3d": 12, "Cu 3d": 9, "In 5p": 6, "In 5s": 2, "the rest": 5}, "states_at_the_fermi_level_per_eV_per_atom_of_its_element": {"Ni 3d": 0.46, "Rh 4d": 0.61, "Cu 3d": 0.35, "In 5s": 0.035, "In 5p": 0.12}}, "ground_state": {"method": "r²SCAN", "program": "our DFT code", "energy_above_hull_meV_per_atom": 58, "magnetic_order": "ferromagnetic"}, "notes_on_the_results": {"notes": ["Within 1.5 eV of the Fermi level the density of states, per eV and atom and averaged over about 0.1 eV, is highest (2.66) at the lower end of that range. Within 1.5 eV of the Fermi level it is lowest (0.20) at +0.80 eV."]}, "run_times": {"this_property": ["Our DFT code, r²SCAN single point with density of states (8 atoms, 384 k-points, 2,475-point k-mesh for the density of states, spin-polarised): 39 s on 16 vCPUs (Intel Xeon)."]}}